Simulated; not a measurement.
{"formula": "RbBH4", "space_group": "F-43m", "property": "relaxed structure and ground state", "method": {"name": "r²SCAN+D3", "program": "dft", "in_general": "The crystal is relaxed with density functional theory in a plane-wave PAW code, using r²SCAN+D3, with spin. That is r²SCAN, a meta-GGA functional, with the D3(BJ) correction for dispersion forces. DFT starts from a learned potential's guess (PET-MAD or PET-OMat) where that lies near the starting structure, and from the starting structure too where the guess goes far. A few collinear magnetic orders are tried wherever a moment survives, and the relaxation keeps the starting symmetry unless such an order lowers it. All this is at 0 K, for perfectly ordered crystals, without zero-point energy, spin–orbit coupling or a Hubbard U. D3 adds an attraction between pairs of atoms, whose strength goes by their elements and their numbers of neighbours. It is used with Becke–Johnson damping and without its three-body term. D4 has one, but its pair terms differ too, since they depend on charges and have other fitted numbers. In the binding between layers, chains or molecules, that difference outweighed the triples in about half of 38 crystals that we compared. For some elements the pairs' strength can change abruptly with the number of neighbours, which put steps of up to 75 meV per atom in the energies of their measured crystals as we scaled the cells. Such steps turned up with Cr, Mn, Fe, Co, Ni, Ge, Mo, Tc, Ru, Pd, In, Sn, W, Re, Tl and Pb, though seldom with some of them.", "caveats": ["At room temperature it is cubic, with its BH₄ ions oriented at random. This is an ordered cubic model, in which they all have the same orientation."]}, "values": {"volume_Å3_per_atom": 13.48, "density_g_per_cm3": 2.06, "formation_energy_eV_per_atom": -0.464, "band_gap_eV": 6.46, "least_direct_gap_eV": 6.56, "magnetic_order": "none"}, "structure": {"cell": {"a": 6.865}, "sites": [["Rb", "4a", 0, 0, 0], ["B", "4b", 0.5, 0.5, 0.5], ["H", "16e", 0.3971, 0.3971, 0.3971]], "relaxed_in": "r²SCAN+D3", "starting_structure": "a calculated one from the Materials Project", "before_relaxation": {"space_group": "F-43m", "cell": {"a": 6.906}, "sites": [["Rb", "4a", 0, 0, 0], ["B", "4b", 0.5, 0.5, 0.5], ["H", "16e", 0.3976, 0.3976, 0.3976]]}}, "notes_on_the_results": {"notes": ["Relaxed RbBH₄: space group F-43m, 6 atoms in the primitive cell, 13.48 Å³ per atom, 2.06 g/cm³", "Neighbours: Rb has 12 H at 2.90 Å. B has 4 H at 1.22 Å. H has 1 B at 1.22 Å and 3 Rb at 2.90 Å.", "Formation energy: −0.464 eV per atom, from bcc Rb (space group Im-3m), α-rhombohedral B (space group R-3m) and H₂ molecules.", "Magnetism: no moments survive from a start with parallel spins.", "Band gap (r²SCAN+D3): 6.46 eV, indirect, from Γ to X. The least direct gap is 6.56 eV, at X."]}, "run_times": {"this_calculation": ["The learned potential PET-MAD, first guess at the structure, which DFT may not use (6 atoms): 17 s on 4 vCPUs (Intel Xeon).", "r²SCAN+D3 single point, 2 runs (6 atoms): 4 s (8×8×8 k-mesh) and 6 s (5×5×5 k-mesh, spin-polarised) on 4 vCPUs (Intel Xeon).", "r²SCAN+D3 relaxation (6 atoms, 5×5×5 k-mesh, 6 steps): 6 s on 4 vCPUs (Intel Xeon).", "r²SCAN+D3 single point with band energies, 3 runs (6 atoms, 5×5×5 k-mesh): from 4 s (bands at 12 k-points) to 5 s (bands at 47 k-points) on 4 vCPUs (Intel Xeon), summing to 13 s.", "s-dftd3, D3 dispersion energies at several volumes (6 atoms): 1 s on 4 vCPUs (AMD EPYC).", "Together these used 3.1 vCPU-minutes."]}}